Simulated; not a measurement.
{"formula": "Ca8Bi5At", "space_group": "I-4", "property": "Bader charges", "method": {"name": "r²SCAN+rVV10, with Bader's analysis of the density", "program": "our DFT code", "known_error": "In our tests on over 100 crystals, our DFT code's and VASP's mean charges of an element differed by 0.01 e in the median, and by about 0.3 e at most, in perchlorates, where our DFT code's match a calculation with all the electrons."}, "notes": ["A Bader charge is not an oxidation state: in a salt it's usually smaller, and in an alloy it also counts how the atoms share the space.", "Our own script averages the atoms' charges, and gives any maximum of the density on a bond between two like atoms of a non-metal or metalloid to those atoms.", "The values leave out spin–orbit coupling.", "The remaining notes are on the crystal's structure and ground state.", "Nearly all the compounds of At from which the hull is built are copies of like elements' compounds, so a missing competing phase is likelier than usual.", "Spin–orbit coupling, left out unless a result names it, is strong in At. In our r²SCAN tests it raised four astatides' formation energies by 0.2 eV per At atom, lowered KAtF₄'s by as much, and narrowed the astatides' gaps by up to 0.9 eV.", "The ground state's two gaps alone don't show whether spin–orbit coupling has inverted the bands.", "Without spin–orbit coupling, the gap in r²SCAN+rVV10 of a compound of Pb, Bi or Po can be far wider than the real one, as it is in PbTe and Bi₂Te₃.", "With spin–orbit coupling a gap in r²SCAN+rVV10 is usually too narrow, unless the bands are inverted, so it needn't be nearer the real one than the gap without."], "values": {"mean_charges_e": {"Ca": 1.38, "Bi": -2.01, "At": -0.94}, "mean_basin_volumes_Å3": {"Ca": 16.0, "Bi": 54.3, "At": 50.8}}, "structure": {"cell": {"a": 9.665, "c": 9.644}, "sites": [["Ca", "8g", 0.0761, 0.1628, 0.3001], ["Ca", "8g", 0.0763, 0.3154, 0.931], ["Bi", "2a", 0, 0, 0], ["Bi", "8g", 0.1326, 0.2493, 0.616], ["At", "2c", 0, 0.5, 0.25]], "relaxed_in": "r²SCAN+rVV10", "starting_structure": "a guess, made by putting other elements into another crystal's structure, with its cell estimated from like compounds, by learned potentials and a fit to DFT's volumes"}, "ground_state": {"method": "r²SCAN+rVV10", "program": "our DFT code", "energy_above_hull_meV_per_atom": 0, "magnetic_order": "none"}, "run_times": {"this_property": ["Our DFT code, r²SCAN+rVV10 single point with Bader charges (14 atoms, 96 k-points): 87 s on 4 vCPUs (Intel Xeon)."]}}